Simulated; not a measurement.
{"material": "amorphous SiO₂/largely crystalline HfO₂ with an oxide layer of 75% Li and 25% V", "family": "dipole layers between amorphous silica and largely crystalline hafnia", "design": {"dopant": "V", "codopant": "Li", "share": 75}, "added_cations_1e14_per_cm2": {"Li": 5.44, "V": 1.81}, "method": "Learned potentials made this structure. NEP89 quenched the two films, and PET-MAD relaxed them, and then, with every mass set to 25 u, melted the middle of the stack at 5000 K, held it at 3200 K for 4.5 ps, cooled it to 1400 K in 9 ps and then to 100 K, and relaxed it. r²SCAN at 500 eV (PAW, Γ point, dipole correction) then relaxed it for up to 12 steps, towards 0.12 eV/Å. Atoms tagged 0 stayed where the potentials put them, and those tagged 2 moved as one body. The undoped stacks' and crystalline oxides' values were calculated beforehand in the DFT code, with the same PAW files. A threshold shift is the vacuum step of a blank, which is the same stack with a layer of HfO₂, less this stack's.", "check_against_measurements": "This method missed its check: for six elements, differences between mean shifts were 0.32 V off, where 0.25 was allowed and predicting no change gives 0.44. That supports a large change's direction, and not its size. The other quantities are unchecked. No measured shift was compared for Li. No measured shift was compared for V.", "limits": "There is no silicon channel, gate metal or fixed charge, and the layer was put at the interface by hand. The potentials have no explicit long-range electrostatics. PET-MAD's energies favour large dipoles more than r²SCAN's do, so it probably exaggerates differences between layers. The slab's free faces can set its gap. The melt's height is fixed by an assumed volume for each oxide, which the added thickness mostly repeats.", "note": "This is one small glass. Its step scatters from glass to glass by 0.6 to 1.2 V, depending on the layer, so only the mean of many is a prediction. A state's shares are as the DFT code divides it among the atoms, and another division would give other shares.", "zero_of_the_shifts": "The blank only adds HfO₂ to HfO₂, which should shift nothing, yet its vacuum step lies 0.26 ± 0.05 V from that of the stack with no layer, for an unknown cause. So the zero of these shifts is unsure by about that much, and those from the blank were mostly more negative than the measured ones.", "threshold_shift_of_all_cells_V": {"mean": -0.813, "standard_error": 0.087, "cells": 126, "mean_from_the_stack_with_no_layer": -0.547}, "r2SCAN": {"vacuum_step_hafnia_less_silica_eV": -1.686, "slab_gap_eV": 0.737, "highest_filled_state_shares": {"Si": 0.04, "O": 0.93, "Hf": 0.0, "Li": 0.03, "V": 0.0}, "lowest_empty_state_shares": {"Si": 0.01, "O": 0.26, "Hf": 0.01, "Li": 0.0, "V": 0.72}, "threshold_shift_V": 0.445, "largest_force_left_eV_per_angstrom": 0.072, "dopants": {"Li": {"effective_coordination_number": 3.14, "oxygen_bond_angstrom": 1.946, "share_of_its_oxygens_on_Si": 0.5, "share_of_its_oxygens_on_Hf": 0.61}, "V": {"effective_coordination_number": 3.9, "oxygen_bond_angstrom": 1.728, "share_of_its_oxygens_on_Si": 0.38, "share_of_its_oxygens_on_Hf": 0.38}}, "Si_O_Si_bridges": 42, "oxygens_on_one_Si": 12, "O_O_bonds": 0}, "structure_from_the_learned_potentials": {"cell_angstrom": [10.5, 10.5, 28.0], "elements": "Si Si O O O O Si Si O Si Si Si O O Si O O O O O Si Si Si O Si Si O O Si Si O Si O O O O O Si Si O O O O O O O O O O O Si O Si O O O Si O O O Si O O O O O O O O Si Si O O O O O Hf Hf Hf O O O Hf O O O O O Hf O Hf O Hf O O O O Hf O O Hf O Hf Hf Hf O O Hf Hf O Hf O O O O O Hf O O O O O Hf Hf Hf O Hf O Hf O O O O O O Hf O O O O O Hf O Hf Li O O O O Li O Li V Li O V Li O O Li", "tags": "1110111010001000001010101001111100010000111001100100101001011110011001011121111112121222212121211222122211121122221211122121211222111122222211211111111111111111", "positions_angstrom": [[3.147, 0.65, 14.451], [8.188, 0.955, 9.098], [1.828, 5.685, 9.438], [2.651, 1.291, 7.126], [4.466, 1.664, 14.327], [0.065, 1.666, 11.549], [4.048, 8.981, 12.473], [8.625, 1.405, 6.017], [10.016, 7.208, 13.412], [2.862, 2.906, 7.057], [1.826, 6.92, 8.41], [10.411, 3.842, 5.967], [9.858, 3.952, 10.452], [6.499, 3.457, 7.29], [7.624, 4.631, 7.334], [4.256, 3.054, 6.135], [7.015, 5.874, 6.51], [8.949, 10.359, 5.594], [7.497, 4.66, 11.306], [7.37, 8.236, 5.469], [0.073, 0.185, 10.9], [3.783, 0.12, 7.164], [2.788, 4.461, 9.825], [3.461, 9.398, 6.133], [9.575, 8.796, 13.244], [7.291, 8.768, 8.675], [8.755, 1.414, 7.66], [7.127, 10.458, 14.483], [0.473, 3.208, 11.351], [8.258, 3.915, 10.092], [0.642, 3.662, 12.91], [6.693, 9.119, 13.663], [2.096, 7.242, 5.264], [6.136, 8.044, 7.785], [7.091, 1.838, 5.531], [3.842, 7.372, 12.377], [9.135, 4.276, 6.88], [0.604, 6.722, 5.751], [6.324, 7.329, 6.321], [3.176, 3.6, 8.515], [3.339, 4.87, 13.177], [1.433, 0.149, 10.021], [7.803, 2.362, 9.866], [7.843, 4.937, 8.898], [9.776, 2.42, 5.385], [7.437, 7.986, 10.023], [1.754, 8.266, 9.301], [1.421, 3.504, 6.55], [3.222, 7.095, 7.586], [1.958, 3.413, 10.744], [3.409, 7.758, 6.108], [8.639, 8.682, 7.716], [0.831, 2.441, 13.998], [4.869, 7.239, 5.6], [3.408, 9.519, 11.117], [10.0, 7.893, 5.486], [8.78, 8.806, 6.067], [8.485, 4.562, 13.676], [7.026, 10.352, 8.923], [9.32, 0.16, 9.918], [4.169, 5.77, 12.182], [7.997, 8.596, 12.863], [4.027, 5.131, 10.661], [5.224, 0.85, 6.939], [3.758, 9.966, 8.625], [5.872, 4.297, 14.577], [5.573, 9.611, 12.538], [0.204, 5.249, 5.13], [0.657, 6.54, 7.368], [2.612, 9.582, 9.725], [5.748, 2.313, 6.418], [10.416, 9.534, 12.048], [9.91, 1.834, 14.355], [6.264, 2.536, 19.179], [7.92, 2.507, 22.864], [6.253, 4.476, 17.059], [5.614, 2.596, 15.885], [7.608, 6.299, 17.541], [4.926, 7.686, 18.722], [2.695, 0.613, 16.004], [6.099, 9.378, 19.177], [2.67, 6.012, 22.858], [6.579, 0.655, 18.424], [10.362, 2.51, 22.807], [9.066, 5.012, 17.761], [7.922, 6.006, 22.859], [2.663, 9.511, 22.862], [10.315, 7.762, 20.85], [9.066, 7.759, 22.437], [0.238, 1.263, 16.852], [6.48, 9.507, 21.337], [1.215, 2.365, 19.06], [9.067, 0.756, 22.439], [8.422, 0.225, 17.67], [7.593, 4.254, 21.047], [0.07, 5.394, 15.254], [5.814, 7.199, 16.962], [3.814, 0.758, 22.437], [5.066, 0.757, 20.852], [7.595, 0.754, 21.051], [2.046, 2.383, 16.995], [5.066, 7.756, 20.85], [3.814, 7.76, 22.434], [3.816, 4.259, 22.439], [0.004, 4.174, 18.772], [3.824, 5.796, 18.704], [3.259, 8.17, 17.911], [1.23, 6.012, 21.331], [8.842, 0.688, 15.541], [6.364, 5.986, 19.219], [6.48, 6.006, 21.336], [7.594, 7.758, 21.049], [5.066, 4.257, 20.854], [10.317, 0.758, 20.851], [9.122, 2.656, 18.869], [10.363, 6.011, 22.804], [2.35, 6.303, 17.35], [7.549, 2.25, 15.996], [1.522, 4.36, 17.43], [2.344, 7.762, 21.043], [2.345, 0.761, 21.046], [4.02, 3.077, 17.3], [6.479, 2.504, 21.337], [5.374, 6.23, 15.21], [1.227, 9.511, 21.332], [8.569, 7.839, 18.219], [5.101, 4.225, 18.682], [10.358, 9.511, 22.806], [1.23, 2.51, 21.334], [2.669, 2.511, 22.863], [5.472, 0.839, 16.93], [0.686, 9.65, 19.111], [9.698, 9.566, 14.652], [6.596, 2.689, 12.704], [5.105, 9.507, 22.805], [9.067, 4.255, 22.434], [5.111, 2.507, 22.811], [5.112, 6.011, 22.81], [7.915, 9.507, 22.87], [2.345, 4.26, 21.047], [0.904, 6.097, 19.211], [10.437, 7.862, 18.681], [10.316, 4.256, 20.849], [10.084, 0.946, 18.693], [2.001, 5.023, 14.444], [5.764, 5.762, 12.619], [3.352, 9.666, 13.798], [7.995, 6.429, 15.498], [0.899, 7.64, 16.984], [5.961, 0.987, 13.162], [2.015, 1.386, 13.482], [2.144, 9.354, 16.913], [6.893, 4.249, 12.98], [7.154, 6.628, 11.048], [5.88, 7.944, 14.404], [9.306, 5.947, 14.448], [8.036, 3.384, 17.459], [3.473, 6.107, 15.707], [1.684, 3.152, 15.19], [3.454, 3.041, 13.181]]}, "structure_after_r2SCAN": {"cell_angstrom": [10.5, 10.5, 28.0], "elements": "Si Si O O O O Si Si O Si Si Si O O Si O O O O O Si Si Si O Si Si O O Si Si O Si O O O O O Si Si O O O O O O O O O O O Si O Si O O O Si O O O Si O O O O O O O O Si Si O O O O O Hf Hf Hf O O O Hf O O O O O Hf O Hf O Hf O O O O Hf O O Hf O Hf Hf Hf O O Hf Hf O Hf O O O O O Hf O O O O O Hf Hf Hf O Hf O Hf O O O O O O Hf O O O O O Hf O Hf Li O O O O Li O Li V Li O V Li O O Li", "tags": "1110111010001000001010101001111100010000111001100100101001011110011001011121111112121222212121211222122211121122221211122121211222111122222211211111111111111111", "positions_angstrom": [[3.156, 0.521, 14.445], [8.203, 0.937, 9.094], [1.851, 5.702, 9.456], [2.651, 1.291, 7.126], [4.481, 1.526, 14.35], [0.03, 1.627, 11.574], [4.089, 8.864, 12.472], [8.625, 1.405, 6.017], [10.179, 7.123, 13.399], [2.862, 2.906, 7.057], [1.826, 6.92, 8.41], [10.411, 3.842, 5.967], [9.788, 3.955, 10.554], [6.499, 3.457, 7.29], [7.624, 4.631, 7.334], [4.256, 3.054, 6.135], [7.015, 5.874, 6.51], [8.949, 10.359, 5.594], [7.375, 4.569, 11.325], [7.37, 8.236, 5.469], [0.077, 0.148, 10.917], [3.783, 0.12, 7.164], [2.743, 4.427, 9.826], [3.461, 9.398, 6.133], [9.614, 8.67, 13.241], [7.291, 8.768, 8.675], [8.755, 1.414, 7.66], [7.182, 10.308, 14.467], [0.426, 3.173, 11.393], [8.206, 3.893, 10.115], [0.694, 3.58, 12.956], [6.727, 8.952, 13.706], [2.096, 7.242, 5.264], [6.136, 8.044, 7.785], [7.091, 1.838, 5.531], [3.841, 7.246, 12.522], [9.135, 4.276, 6.88], [0.604, 6.722, 5.751], [6.324, 7.329, 6.321], [3.176, 3.6, 8.515], [3.5, 4.803, 13.345], [1.503, 0.121, 10.142], [7.797, 2.335, 9.862], [7.843, 4.937, 8.898], [9.776, 2.42, 5.385], [7.446, 8.003, 10.026], [1.718, 8.284, 9.263], [1.421, 3.504, 6.55], [3.222, 7.095, 7.586], [1.874, 3.398, 10.712], [3.409, 7.758, 6.108], [8.639, 8.682, 7.716], [0.864, 2.313, 14.005], [4.869, 7.239, 5.6], [3.488, 9.304, 11.069], [10.0, 7.893, 5.486], [8.78, 8.806, 6.067], [8.539, 4.544, 13.681], [7.026, 10.352, 8.923], [9.376, 0.153, 9.868], [4.202, 5.667, 12.204], [8.03, 8.367, 12.936], [3.983, 5.033, 10.723], [5.224, 0.85, 6.939], [3.758, 9.966, 8.625], [5.931, 4.321, 14.738], [5.624, 9.439, 12.549], [0.204, 5.249, 5.13], [0.657, 6.54, 7.368], [2.635, 9.542, 9.731], [5.748, 2.313, 6.418], [10.367, 9.479, 12.032], [9.952, 1.696, 14.366], [6.123, 2.142, 19.279], [7.779, 2.147, 22.91], [6.338, 3.948, 17.254], [5.69, 2.396, 15.932], [7.493, 5.866, 17.41], [4.876, 7.293, 18.706], [2.665, 0.407, 15.977], [5.982, 9.024, 19.175], [2.529, 5.651, 22.904], [6.524, 0.309, 18.48], [10.22, 2.15, 22.853], [9.005, 4.636, 17.719], [7.781, 5.645, 22.905], [2.522, 9.15, 22.908], [10.174, 7.402, 20.896], [8.925, 7.399, 22.483], [0.19, 0.993, 16.874], [6.338, 9.146, 21.383], [1.138, 2.028, 19.105], [8.926, 0.396, 22.485], [8.373, -0.067, 17.695], [7.451, 3.893, 21.093], [0.21, 5.261, 15.267], [5.634, 6.64, 16.853], [3.672, 0.398, 22.483], [4.924, 0.397, 20.898], [7.454, 0.394, 21.097], [2.02, 2.138, 17.025], [4.925, 7.396, 20.896], [3.672, 7.4, 22.48], [3.675, 3.899, 22.485], [-0.108, 3.831, 18.813], [3.719, 5.449, 18.72], [3.207, 7.847, 17.944], [1.089, 5.652, 21.377], [8.913, 0.519, 15.566], [6.263, 5.631, 19.231], [6.339, 5.646, 21.382], [7.452, 7.398, 21.095], [4.924, 3.897, 20.9], [10.176, 0.398, 20.897], [9.038, 2.295, 18.958], [10.221, 5.651, 22.85], [2.204, 6.019, 17.428], [7.614, 2.052, 15.94], [1.425, 4.047, 17.5], [2.202, 7.402, 21.089], [2.204, 0.401, 21.092], [3.972, 2.8, 17.318], [6.338, 2.144, 21.383], [4.993, 6.128, 14.948], [1.086, 9.151, 21.378], [8.342, 7.376, 18.306], [5.027, 3.88, 18.751], [10.216, 9.151, 22.852], [1.089, 2.15, 21.38], [2.527, 2.15, 22.909], [5.538, 0.637, 16.926], [0.514, 9.28, 19.176], [9.765, 9.426, 14.65], [6.679, 2.624, 12.926], [4.963, 9.146, 22.85], [8.926, 3.895, 22.48], [4.969, 2.146, 22.857], [4.971, 5.65, 22.856], [7.774, 9.147, 22.916], [2.203, 3.9, 21.093], [0.745, 5.762, 19.262], [10.216, 7.497, 18.744], [10.175, 3.896, 20.895], [10.04, 0.608, 18.725], [1.985, 4.896, 14.501], [5.772, 5.71, 12.695], [3.362, 9.557, 13.758], [8.277, 6.412, 15.562], [0.757, 7.371, 17.096], [6.04, 0.858, 13.208], [2.051, 1.279, 13.454], [2.04, 9.014, 16.942], [6.94, 4.21, 13.086], [7.235, 6.569, 10.948], [5.879, 7.849, 14.509], [9.467, 5.887, 14.471], [8.006, 3.014, 17.544], [3.173, 5.947, 15.711], [1.727, 2.966, 15.222], [3.489, 2.932, 13.346]]}, "run_times": ["melt and quench of 2 cells with the learned potential PET-MAD, 64 runs (160 atoms): 2,052 to 5,844 s each on 4 vCPUs (AMD EPYC, Intel Xeon).", "r²SCAN relaxation, 127 runs (160 atoms): 99 to 671 s each on 16 vCPUs (AMD EPYC, Intel Xeon).", "HSE06 single point, 4 runs (160 atoms): 463 to 882 s each on 16 vCPUs (AMD EPYC, Intel Xeon)."]}